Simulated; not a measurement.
{"formula": "CoGa", "space_group": "Pm-3m", "property": "dilute substitutional solute", "of": {"solute": "Al"}, "method": {"name": "r²SCAN supercell, relaxed in a fixed cell and corrected for its strain", "program": "dft", "known_error": "In pure non-magnetic metals, plain r²SCAN missed 22 measured heats of solution by 0.13 eV on average and up to 0.5, 32 changes of volume by 0.6 Å³ and up to 3.8, with transition metals' the worst, and 18 bindings with a vacancy by 0.07 eV and up to 0.2, and all three heats at saturation were 0.3 to 0.7 eV too high; no compound was checked; no magnet was checked in this functional."}, "notes": ["One atom of Al took the place of one of Ga or Co in an antiferromagnetic supercell of 64 atoms that repeats every 9.9 Å, and the atoms were relaxed in the fixed cell. Each of two unlike sites was calculated.", "The remaining notes are on the crystal's structure and ground state.", "r²SCAN can give a metal moments that are too large, or that the real one lacks, and can choose the wrong order."], "caution": "The crystal's structure or ground state is in some doubt; see the notes after the results.", "values": {"replaces": "Ga", "heat_of_solution_from_its_element_eV": -1.09, "chemical_potential_of_the_replaced_atom_for_that_heat_from_its_element_eV": -0.38, "heat_of_solution_at_saturation_eV": 0.0, "change_of_volume_Å3_per_solute_atom": -0.6}, "structure": {"cell": {"a": 2.856}, "sites": [["Co", "1a", 0, 0, 0], ["Ga", "1b", 0.5, 0.5, 0.5]], "relaxed_in": "r²SCAN", "starting_structure": "a measured one from the Crystallography Open Database"}, "ground_state": {"method": "r²SCAN", "program": "dft", "energy_above_hull_meV_per_atom": 0, "magnetic_order": "antiferromagnetic"}, "notes_on_the_results": {"notes": ["Its heat of solution on Ga is −1.09 eV, counted from fcc Al (space group Fm-3m), so dissolving it gives off heat. That is for the growth of the host that favours the solute most, with a chemical potential, counted from the element at 0 K, of −0.38 eV for Ga, in equilibrium with elemental Co. The heat would be 0.98 eV on Co, in the growth that favours each. So those differences needn't be site preferences. The Al prefers the site of Ga to that of Co by 2.21 eV where the host is grown poorest in Ga, and the site of Ga to that of Co by 1.93 eV where it is poorest in Co. At saturation the heat on Ga is 0.00 eV, with chemical potentials, counted from the elements at 0 K, of −0.94 eV for Al and −0.23 eV for Ga, in equilibrium with solid Co₄Ga₃Al from Alexandria. That heat depends on how stable solid Co₄Ga₃Al really is, for which only a predicted structure was used. With little or no cost even then, it may dissolve far beyond the dilute limit, or form a compound that isn't listed.", "With the Al on Ga, relaxing moves the nearest atoms: 8 Co by under 0.01 Å; 6 Ga by 0.02 Å inwards. The Al stays on the site, and as nearest neighbours has 8 Co at 2.48 Å and 6 Ga at 2.79 to 2.86 Å. By the cell's stress and the host's bulk modulus, each atom of Al would shrink the crystal by 0.6 Å³, or 5% of a mean atom's volume. The Al has next to no moment.", "On Co the Al would change the volume by +7.9 Å³, and has 8 Ga at 2.57 Å and 6 Co at 2.68 to 2.84 Å.", "No site between the atoms was calculated. Each cell was relaxed again after the Al had been pushed 0.3 Å off its place, so that no symmetry could hold it. That gained no more than 0.02 eV. A lower form may still have been missed. Zero-point motion and the entropy of vibrations are left out.", "The remaining notes are on the crystal's structure and ground state.", "In its magnetic order, a distortion strains the crystal by up to 1.9%, which is averaged out in the structure that is given."]}, "run_times": {"this_property": ["Choice of a supercell: 3 s on 16 vCPUs (Intel Xeon).", "r²SCAN single point (4 atoms, 3,072 k-points, spin-polarised): 13 s on 4 vCPUs (AMD EPYC).", "r²SCAN single point, 2 runs (4 atoms, 3,072 k-points, spin-polarised): 9 to 15 s each on 4 vCPUs (AMD EPYC).", "r²SCAN single point, 2 runs (64 atoms, 192 k-points, spin-polarised): 2.5 to 4.4 min each on 16 vCPUs (AMD EPYC).", "r²SCAN relaxation in a fixed cell, 6 runs (64 atoms, 3×3×3 k-mesh, spin-polarised): from 40 s (4 steps) to 4.3 min (5 steps) on 16 vCPUs (AMD EPYC), summing to 12 min.", "Together these used 5.1 vCPU-hours.", "Its runs, timed or not, include those on the perfect crystal, but not any shared ones behind its elements' energies and its competing phases."]}}